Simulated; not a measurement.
{"formula": "CeCo2CmO6", "space_group": "P2_1", "property": "orbital make-up of the electronic states", "method": {"name": "r²SCAN+U (U = 1 eV on Ce and 2.3 eV on Co), with Löwdin's projections of the states", "program": "dft", "known_error": "We haven't tested it with a U on an f shell, and without a U another choice of orbitals often changes a share by 10 to 60% of itself, and typically moves a centre by 0.1 eV, or by 0.3 for an early metal's d and 0.7 for a metal's p."}, "notes": ["The DFT code projects the states on free atoms' orbitals, made orthogonal by Löwdin's method, and our own script averages over energy, so counts and shares are approximate.", "A shell's centre is the mean energy of the middle 80% of its filled states, over all its element's atoms, and its marks are the means around their 10% and 90% points. Its count includes its share of the bonds, so a formally empty shell has one too.", "What a shell has below the lowest energy that is counted, as in the 2s bands of N, O and F, is left out, so its count can be short.", "Energies are from the valence-band top, and states are counted down to −12 eV. A shell may have gaps between its marks, so its centre is a mean and needn't be a level. Weight in a distant band can pull a mark far out, and the centre too.", "The U lowers the filled states of the shell that it acts on and raises the empty ones, so these figures depend on its size.", "In reality the 5f states of Cm are much changed by spin–orbit coupling and by correlation, which are left out, so their figures are only a rough guide.", "The shares of the highest filled and the lowest empty state are means over any states that are degenerate with them. Those within 0.3 eV can differ, since a flatter band nearby can outweigh that state.", "The rest of the states lies in shells that aren't named, such as most elements' outer s, or in no orbital, as between the atoms. Most metals' empty p shells aren't projected on, so their neighbours' counts and shares take in part of that weight.", "The d shells of Ce and Cm are wide enough to take in part of the neighbours' states, so their weight in the filled states can be too high.", "These states are calculated without spin–orbit coupling, which would split Ce 4f.", "The remaining notes are on the crystal's structure and ground state.", "The crystal's relaxation began in space group Pmc2_1 with 20 atoms in the primitive cell, and didn't keep that symmetry.", "Nearly all the compounds of Cm from which the hull is built are copies of like elements' compounds, so a missing competing phase is likelier than usual.", "In our tests on oxides, the gap in r²SCAN with a U missed measured ones by 0.5 eV on average, and was about as often too wide as too narrow.", "With spin–orbit coupling a gap in r²SCAN+U is usually too narrow, so it needn't be nearer the real one than the gap without.", "r²SCAN+U can choose the wrong magnetic order, or give one to a crystal that really has none.", "With a U, an order of the d orbitals can distort a crystal far more than it really does."], "caution": "The crystal's structure or ground state is in some doubt; see the notes after the results.", "structure": {"cell": {"a": 5.366, "b": 5.751, "c": 7.583, "beta": 90.25}, "sites": [["Ce", "2a", 0.2294, 0, 0.001], ["Co", "2a", 0.2509, 0.4262, 0.2491], ["Co", "2a", 0.2537, 0.4257, 0.7445], ["Cm", "2a", 0.2735, 0.8534, 0.4996], ["O", "2a", 0.0577, 0.7359, 0.1877], ["O", "2a", 0.0649, 0.7342, 0.8158], ["O", "2a", 0.1428, 0.4586, 0.5094], ["O", "2a", 0.365, 0.3865, 0.9914], ["O", "2a", 0.4352, 0.1207, 0.6977], ["O", "2a", 0.436, 0.1155, 0.295]], "relaxed_in": "r²SCAN+U (U = 1 eV on Ce and 2.3 eV on Co)", "starting_structure": "a guess, made by putting other elements into another crystal's structure, with its cell estimated from like compounds, by learned potentials and a fit to DFT's volumes"}, "values": {"filled_shells": {"Ce 5d": {"electrons_per_atom": 1.4, "centre_eV": -3.86, "lower_mark_eV": -5.6, "upper_mark_eV": -1.9}, "Ce 4f": {"electrons_per_atom": 0.8, "centre_eV": -2.07, "lower_mark_eV": -3.9, "upper_mark_eV": -0.4}, "Co 3d": {"electrons_per_atom": 7.0, "centre_eV": -3.77, "lower_mark_eV": -6.7, "upper_mark_eV": -0.5}, "Cm 6d": {"electrons_per_atom": 1.2, "centre_eV": -3.55, "lower_mark_eV": -5.5, "upper_mark_eV": -1.3}, "Cm 5f": {"electrons_per_atom": 7.1, "centre_eV": -1.02, "lower_mark_eV": -2.4, "upper_mark_eV": -0.4}, "O 2p": {"electrons_per_atom": 4.9, "centre_eV": -2.98, "lower_mark_eV": -5.3, "upper_mark_eV": -0.9}}, "shares_within_0.3_eV_of_the_valence_band_top_percent": {"O 2p": 42, "Co 3d": 31, "Cm 5f": 21, "Ce 4f": 2, "Cm 6d": 1, "Ce 5d": 1, "the rest": 2}, "shares_within_0.3_eV_of_the_conduction_band_bottom_percent": {"Ce 4f": 88, "Co 3d": 7, "O 2p": 4, "the rest": 1}, "shares_of_the_highest_filled_state_percent": {"Co 3d": 54, "O 2p": 39, "Ce 4f": 4, "Cm 5f": 1, "the rest": 2}, "shares_of_the_lowest_empty_state_percent": {"Ce 4f": 81, "Co 3d": 14, "O 2p": 3}, "other_spins_edge_below_the_valence_band_top_eV": 0.02, "other_spins_edge_above_the_conduction_band_bottom_eV": 0.07, "top_and_bottom_have_opposite_spins": true}, "ground_state": {"method": "r²SCAN+U", "program": "dft", "energy_above_hull_meV_per_atom": 67, "magnetic_order": "ferrimagnetic", "kind_of_order_is_decided_in_this_method": false}, "notes_on_the_results": {"notes": ["The remaining notes are on the crystal's structure and ground state.", "The magnetic order is undecided, since the lowest states are too close to rank with confidence.", "Against the structure on which the magnetic orders were first compared, the lowest one's relaxation shifts atoms by up to 0.07 Å.", "The electrons with a U may settle in several states, and this is the lowest that a search found in this cell."]}, "run_times": {"this_property": ["r²SCAN+U single point with density of states (20 atoms, 100 k-points, 880-point k-mesh for the density of states, spin-polarised): 9.3 min on 16 vCPUs (Intel Xeon)."]}}